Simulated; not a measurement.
{"formula": "LiCoAlF6", "space_group": "P4_2nm", "property": "a calculation that gave no result", "of": {"calculation": "magnetocrystalline anisotropy", "settings": {"functional": "r2SCAN", "self-consistent": false}}, "method": {"name": "magnetocrystalline anisotropy, for the crystal as relaxed in r²SCAN+U (U = 2.3 eV on Co)", "program": "dft"}, "notes": ["The remaining notes are on the crystal's structure and ground state.", "In our tests on five chlorides and bromides, the gap in r²SCAN with a U was up to 1.5 eV too narrow. We have tested no fluoride, whose gap may be several eV too narrow.", "r²SCAN+U can choose the wrong magnetic order, or give one to a crystal that really has none."], "caution": "The crystal's structure or ground state is in some doubt; see the notes after the results.", "structure": {"cell": {"a": 4.562, "c": 8.894}, "sites": [["Li", "2a", 0, 0, 0], ["Co", "2a", 0, 0, 0.3288], ["Al", "2a", 0, 0, 0.6647], ["F", "4c", 0.1905, 0.1905, 0.5146], ["F", "4c", 0.1877, 0.1877, 0.8169], ["F", "4c", 0.2185, 0.2185, 0.1626]], "relaxed_in": "r²SCAN+U (U = 2.3 eV on Co)", "starting_structure": "a guess, made by putting other elements into a known structure and scaling its cell"}, "ground_state": {"method": "r²SCAN+U", "program": "dft", "energy_above_hull_meV_per_atom": 0, "magnetic_order": "antiferromagnetic", "kind_of_order_is_decided_in_this_method": false}, "notes_on_the_results": {"notes": ["The anisotropy is not settled, since the spins' response to spin–orbit coupling comes out unstable. An unstable response may be the method's fault, or the calculated collinear order may be no minimum.", "The remaining notes are on the crystal's structure and ground state.", "The magnetic order is undecided, since the lowest states are too close to rank with confidence."]}, "run_times": {"this_calculation": ["r²SCAN single point with force-theorem magnetic anisotropy, stopped by an error, 3 runs (36 atoms, 45 k-points, spin-polarised): 55 s to 2.8 min each on 16 vCPUs, summing to 5.0 min."]}}